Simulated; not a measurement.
{"formula": "TaI2Cl3", "space_group": "P-1", "property": "point defect", "of": {"defect": "interstitial H"}, "method": {"name": "r²SCAN+rVV10 supercell at one k-point, searched from several starting structures in PBEsol, corrected for its size, and set against HSE06's band edges", "program": "VASP 6.6.1, with our DFT code for the band edges and the permittivity, and pydefect 0.10.1 for the correction"}, "notes": ["Charges from +1 to −1 were calculated, in a supercell of 48 atoms whose images lie 12.0 Å apart. There, at one mean-value k-point, away from Γ, VASP relaxed twelve defect structures with PBEsol, and then, with r²SCAN+rVV10, the best at each charge that the defect held. A relaxation stops, often at its first step in the second functional, once it is predicted to gain under 4 meV more in the first or 8 meV in the second, and that gain is counted. One that runs out of steps may have up to 50 meV left. The size correction (after Kumagai and Oba) uses a static permittivity of 4.9 to 8.1 by axis.", "H₂ is taken as no richer than at 1000 K and 1 bar, and all else is at 0 K. Steam and hydrogen's other gaseous compounds are counted only as solids at 0 K, so in a crystal that hydrogen reduces easily the true formation energy is higher.", "Only its likeliest places were calculated, so a lower one may have been missed. Only the nearest neighbours are listed, so longer bonds may be left out. HSE06 often makes so wide a gap too narrow, by a few tenths of an eV or, in the widest, by over 2 eV, so levels may lie further from one edge or both than is given, and one just inside the true gap may be missed. The edges' error also passes into the formation energies of charged states, and of those with a shallow or localised carrier.", "The remaining notes are on the crystal's structure and ground state.", "With spin–orbit coupling a gap in r²SCAN+rVV10 is usually too narrow, so it needn't be nearer the real one than the gap without."], "caution": "Some of these results are doubtful; see the notes after them.", "values": {"host_band_gap_eV": 2.44, "stable_charges": [1, 0, -1], "transition_levels": [{"charges": "+1/0", "above_valence_band_eV": 1.46, "below_conduction_band_eV": 0.98, "kind": "electron localised at the defect"}, {"charges": "0/-1", "above_valence_band_eV": null, "below_conduction_band_eV": null}], "formation_energy_with_fermi_level_at_valence_band_top_eV": {"+1": 0.06, "0": 1.52, "-1": 3.66}, "formation_energy_with_fermi_level_in_mid_gap_eV": 1.28, "growth_for_these_energies": {"favours_the_defect": "most", "chemical_potentials_from_elements_at_0_K_eV": {"H": -0.71}, "in_equilibrium_with": ["H₂ gas at 1000 K and 1 bar"]}, "unpaired_electrons": {"+1": 0, "0": 1, "-1": 0}, "capture_of_a_carrier": {"charge_before": 0, "captures": "hole", "zero_phonon_line_eV": 1.46, "relaxation_energy_eV": 0.37, "mean_phonon_energy_meV": 40, "huang_rhys_factor": null, "classical_barrier_to_nonradiative_capture_eV": 0.81, "emission_peak_if_radiative_eV": 1.09, "emission_width_at_300_K_eV": 0.36}}, "structure": {"cell": {"a": 6.223, "b": 6.971, "c": 10.429, "alpha": 109.41, "beta": 91.84, "gamma": 112.48}, "sites": [["Ta", "2i", 0.1092, 0.2384, 0.2195], ["I", "2i", 0.2911, 0.1741, 0.9622], ["I", "2i", 0.4962, 0.6072, 0.3456], ["Cl", "2i", 0.0983, 0.783, 0.6057], ["Cl", "2i", 0.0779, 0.5803, 0.8567], ["Cl", "2i", 0.2706, 0.0045, 0.2522]], "relaxed_in": "r²SCAN+rVV10", "starting_structure": "a calculated one from the Open Quantum Materials Database"}, "ground_state": {"method": "r²SCAN+rVV10", "program": "our DFT code", "energy_above_hull_meV_per_atom": 15, "magnetic_order": "none"}, "notes_on_the_results": {"notes": ["Aligned by the mean electrostatic potential, HSE06's valence-band top lies 0.35 eV below r²SCAN+rVV10's, and its conduction-band bottom 0.25 eV above r²SCAN+rVV10's, whose gap is 1.85 eV with the supercell's settings. These values leave out spin–orbit coupling, which narrows the ground state's gap by 0.23 eV. Unless it is said below, a deep level stays put while those edges move, so its depth changes by that edge's shift.", "At the level (+1/0) the electron is localised on a single Ta (one with 3 Cl and 3 I neighbours). Its energy is taken from the orbital that it fills, in the distorted cell with that orbital empty, since r²SCAN would spread it out, and moves with the conduction-band bottom from r²SCAN to HSE06. The level (0/−1) isn't settled, since if the localised electron comes out too deep, it comes out too near the conduction band. The crossing (+1/−1) doesn't depend on that, and lies 1.80 eV above the valence-band top.", "At a charge of +1, it has 1 Cl at 1.36 Å. At a charge of −1, it has 2 Ta at 1.83 Å. At a charge of 0 the defect has the localised electron. 76% of its orbital is on one Ta, with 10% on one Cl nearby. The Ta's 3 bonds to Cl, of 2.27 to 2.31 Å, lengthen by between 0.00 and 0.05 Å, and its 3 bonds to I, of 2.73 to 2.90 Å, change by between −0.08 and +0.24 Å. The Ta moves 0.19 Å relative to those neighbours. A bond breaks between one Cl and one H, which part from 1.36 to 2.13 Å.", "At a charge of 0 the defect can capture a hole from the valence-band top, which frees 1.46 eV. The atoms then move, by 6.0 amu^½ Å in mass-weighted distance, and give 0.37 eV to phonons, so the emission peaks at 1.09 eV. Of that relaxation, 0.10 eV is the correction for the cell's size, mostly for the ions' polarisation beyond it. The motion and its forces are only those within the cell. By the forces that set off that motion, the phonons' mean energy is 40 meV, and so the Huang–Rhys factor is 9.2. That makes the band 0.29 eV wide at half its height in the cold, and 0.36 eV at 300 K. The two states' parabolas cross 0.81 eV up, which is the classical barrier to capture without light. Any error in HSE06's gap passes into these energies. Stiff modes rule the phonons' mean energy, and far softer ones the atoms' motion, so that Huang–Rhys factor can't be trusted. The hole is taken from its band's edge, though by this method it first traps itself in this crystal, by 0.36 eV, which would lower the zero-phonon line by as much. In our tests in GaN, this method's emission peaks were 0.15 to 0.9 eV too low.", "These numbers aren't settled, and are only for information. Counted from the valence-band top, the runs put the level (0/−1) at 2.14 eV.", "The remaining notes are on the crystal's structure and ground state.", "The crystal's relaxation moved far from the starting structure.", "In our tests on crystals of molecules, so narrow a gap in r²SCAN+rVV10 was typically 25 to 40% narrower than HSE06's."], "on_the_method": {"known_error": "This sort of defect wasn't checked systematically, but donors' levels deeper than 0.1 eV were 0.4 eV from measured ones on average, and anion vacancies' 0.6 eV; formation energies were 0.5 eV off for Schottky and Frenkel pairs, nearly all in halides, and a like calculation of neutral oxygen vacancies was 0.8 eV off."}}, "run_times": {"this_property": ["Our DFT code, r²SCAN single point (12 atoms, 24 k-points): 11 s on 4 vCPUs (Intel Xeon).", "Our DFT code, r²SCAN single point (12 atoms, 120 k-points): 15 s on 16 vCPUs (Intel Xeon).", "Our DFT code, r²SCAN single point with band energies, 2 runs (12 atoms, 24 k-points): 10 s (bands at 38 k-points) and 11 s (bands at 77 k-points) on 16 vCPUs (Intel Xeon).", "Our DFT code, r²SCAN single point with band energies, 2 runs (12 atoms): 17 s (24 k-points, bands at 15 k-points) and 36 s (60 k-points, bands at 4 k-points) on 4 vCPUs (Intel Xeon).", "Our DFT code, HSE06 single point with band energies (12 atoms, 24 k-points, bands at 3 k-points): 4.4 min on 16 vCPUs (Intel Xeon).", "Our DFT code, r²SCAN DFPT Γ-point phonons, permittivity and Born charges with their ground state (12 atoms, 48 k-points, further k-points of its own for the field's response): 78 s on 16 vCPUs (Intel Xeon).", "pydefect, finite-size charge corrections, 20 runs: 2 to 3 s each on 4 vCPUs (AMD EPYC), summing to 44 s.", "Its runs, timed or not, include those on the perfect crystal, and any on an element, but not those behind its hull of competing phases."]}}